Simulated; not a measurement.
{"title": "Selective deposition: binding and first reactions of CoCp(CO)₂ [dicarbonyl(cyclopentadienyl)cobalt] on amorphous SiO₂ with 4.1 OH per nm²", "notation": "A star marks what is bound to the surface. Cp is cyclopentadienyl and CO is carbonyl.", "series": [{"series": "Selective deposition: CoCp(CO)₂ [dicarbonyl(cyclopentadienyl)cobalt] on each surface", "what_changes": "the surface"}, {"series": "Selective deposition: each precursor on amorphous SiO₂ with 4.1 OH per nm²", "what_changes": "the precursor"}], "method": {"slab": "The slab was cut from a glass that the learned potential PET-MAD-S 1.6 quenched from the melt, and that r²SCAN+rVV10 relaxed to zero stress. Its lower part is held, and the cut bonds there are capped with H or OH. That potential chose which silanols to condense, and annealed the top, and r²SCAN+rVV10 then chose among several forms. For this record DFT relaxed all but the 34 held atoms of the slab's 101 (Si₂₉H₁₂O₆₀), in a periodic cell of 12.05 by 12.04 Å at 91° (1.45 nm²) that is 30 Å high.", "dft": "Plane-wave PAW DFT in our DFT code, with a cutoff of 540 eV (around which the plane waves fade out), the Γ point alone, Gaussian smearing of 0.01 eV and a dipole correction. Each gas is one molecule in a box, at the same cutoff. Structures were converged on r²SCAN+rVV10's own forces, to 0.03 eV/Å unless a doubt says otherwise, by our optimiser, in which a learned potential only chooses the next point. Each energy is then a single point with a search for lower electronic states, magnetic ones included. The values in HSE06-D3(BJ), optB88-vdW, rev-vdW-DF2 and ωB97M-V are such single points on r²SCAN+rVV10's structures, and not those methods' own minima or saddles. The values on a finer k-mesh are single points on the same structures.", "search_for_poses": "Poses of the whole molecule were proposed by the learned potential PET-MAD-S 1.6.0 and another learned potential, from 240 starts and by brief heating. DFT relaxed 7 of the lowest. The bound state is the lowest that stayed whole, of those and of the reactions' own starts, and a lower one may exist.", "search_for_reactions": "The sorts of reaction were chosen by rule, from the molecule's groups and the face's sites. Each was searched with the potential PET-MAD (PET-MAD-S 1.6, learned from r²SCAN without spin), with D3(BJ) added, from many docked starts at a few sites of each kind and from the lowest poses, by climbing from half-made bonds and by driving them. A second search with a learned potential proposed further paths. DFT followed the likeliest paths of the likeliest sorts, going by their tops and by how firmly their products are held. A product is its own path's, and a lower one may lie at another site. A saddle has a negative curvature in DFT, and was followed down on both sides. No barrier was searched for between the gas, the bound state and a path's own start. A lower path, or another reaction altogether, may exist.", "warnings": "The optimiser's points go through the program's interface for dynamics, which can warn of a trajectory's energy whenever the search jumps to an unrelated structure. A real change of electronic state at a given structure shows against its single point, and is then listed as a doubt.", "states": "All of these are r²SCAN+rVV10's, unless a key names another method. An atom's number is its place in the cell, and a bonded neighbour is any atom within about 1.3 times the sum of the covalent radii, which at a saddle can be a mere contact. Energies count from the surface before the step, with any arriving gas far away. An imaginary wavenumber is from DFT's curvature along a direction that the optimiser's model gave, so its size is a lower limit. Atoms' moments are Hirshfeld's. A slab's gap and edges are those of the whole thin slab at its k-points, surface states and underside included, so they aren't the material's own. Where a molecule has no bound empty level, its LUMO is a state of its box. The dipole is the whole cell's, and is positive where its positive end is on top. Lists of vibrations hold the other atoms still, and so can give a smaller imaginary one. Positions are those of the molecule and the atoms that hold it, with the vacuum along +z."}, "known_errors": ["This method's transition states missed our check against measurements: r²SCAN+rVV10 put 18 of 19, mostly of small molecules on silicon and metals, lower against the gas than experiments do, and was off by 0.38 eV on average (76% of their mean size, or 3.7 decades in a rate at 250 °C), and rev-vdW-DF2 by 0.30 eV (59%). A second check judged r²SCAN+rVV10's mean errors by pass marks that we fixed beforehand. Its measurements are mostly of small molecules, and its desorptions mostly of weakly bound ones, near 200 K. The 55 free-energy barriers to desorption from metals were 22% off, mostly too high, which passes, but is no better than guessing one value for all (rev-vdW-DF2 was 30% off, mostly too low, and misses). Without Au and Ag r²SCAN+rVV10's error is 32%, which would miss. The 31 on bare oxides and graphite were 18% off, which passes (rev-vdW-DF2 was 29% off, and misses). The 20 prefactors of desorption were 1.5 decades off, mostly too high, which only just passes, but is no better than guessing one value for all. The 16 free-energy barriers to a first reaction on metals were 26% off, mostly too low, which misses (rev-vdW-DF2 was 26% off, mostly too low, and misses). The 14 free-energy barriers to a layer's decomposition on metals were 51% off, mostly too high, which misses, and is no better than guessing one value for all (rev-vdW-DF2 was 50% off, and misses). The worst was four times too high, in a perfect layer that left its fragments no free site, and 3 more layers gave no value. The 10 chances that a precursor reacts at a collision were 4.2 decades off, too high in 8, which misses, and is no better than guessing one value for all (rev-vdW-DF2 was 4.0 decades off, too high in 8, and misses). About half of those references are our estimates from the dose that saturates a face, whereas the calculation is for its best site. The 12 chances that H₂ or CH₄ reacts at a collision with a metal were 1.6 decades off, too high in 12, which passes (rev-vdW-DF2 was 1.0 decades off, too high in 10, and passes). The 43 full layers' densities were 27% off, which misses. On metals the outcome was right for 42 of 43 molecules that react on heating, and 18 of 27 that leave whole, which misses. Another 5 of its slowest cases hadn't ended. No rate was checked for a precursor of Mo, Ru or Hf, on a native oxide, or for any precursor on a layer.", "In r²SCAN+rVV10, 39 bound states moved by 0.02 eV on average (1% of the binding), and by 0.2 eV at most. The tops of 34 fastest reactions moved by 0.11 eV (11% of the barrier): four were lower by 0.1 to 0.5 eV, and three were higher, the worst by 0.8 and 1.2 eV. Once a slower reaction's top fell by 0.5 eV, which made it the fastest. Both searches share their potentials and their rules for sites, so they can miss the same path.", "Four cases with cobalt's spin, three of them on its oxide, were repeated in VASP as r²SCAN+rVV10 single points. Of their 14 energies, 12 agree within 0.03 eV (by 1% of their mean size, on average). The other two are 0.4 and 1.1 eV higher in VASP (32% and 24%), which kept another spin in the first, and probably another electronic state in the second. Two repeats on the metal didn't finish.", "Outside the rates, energies are electronic ones, extrapolated to no smearing, with no zero-point, thermal or entropy terms and no spin–orbit coupling. They hold for this slab and coverage, and the slab's size wasn't varied for this case.", "The face is one ideal slab, without steps, defects or impurities other than any that its description names, and it carries one such molecule in each cell.", "These are calculated steps on ideal slabs, and no forecast of whether or where a film grows, even where the methods agree. A rule that we built on such steps called 22 of 50 published cases of selective deposition rightly (44%), where always saying “no selectivity” gets 25.", "The SiO₂ slab isn't in its lowest form. The values here count from the slab as it was prepared, unless they say otherwise."], "doubts": ["This is one patch of 1.5 nm² of one glass, whose sites differ from each other and from other patches'. It has strained small rings, and hollows about 5 Å deep."], "binding": {"value": {"quantity": "adsorption energy, which is negative where it binds. With its sign turned it's the barrier to desorption, if none lies in the way of adsorption", "eV": {"r²SCAN+rVV10": -0.98, "HSE06-D3(BJ)": -0.95, "optB88-vdW": -1.13, "rev-vdW-DF2": -0.83, "ωB97M-V": -1.0, "r²SCAN+rVV10 on a finer k-mesh": -0.98}, "agreement": "The slab's 5 methods with dispersion agree on the sign, and span 0.30 eV, or 31% of r²SCAN+rVV10's value."}, "relaxed_poses_above_the_lowest_in_r²SCAN+rVV10_eV": "0.00, 0.00, 0.06, 0.09, 0.12, 0.30, 0.31. These are the relaxations' own energies, before any search for a lower magnetic state.", "held_by": "1 hydrogen bond between its O and the face's H", "shortest_distances_Å": {"its O to the face's H": 2.02}, "states": {"the surface alone": {"bonded_neighbours_Å": {"H95": "O94 0.97", "H101": "O100 0.96"}, "bader_charges_e": {"H95": 0.65, "H101": 0.62}, "gap_eV": {"r²SCAN+rVV10": 6.22, "HSE06-D3(BJ)": 7.34}, "band_edges_from_the_vacuum_eV": {"r²SCAN+rVV10": {"highest_filled": -8.15, "lowest_empty": -1.93}, "HSE06-D3(BJ)": {"highest_filled": -9.09, "lowest_empty": -1.75}}, "dipole_e_Å": -0.49}, "the free molecule": {"bonded_neighbours_Å": {"Co102": "C113 1.71, C115 1.71, C104 2.05, C107 2.06, C106 2.09, C103 2.09, C105 2.09", "O116": "C115 1.15"}, "bader_charges_e": {"Co102": 0.68, "O116": -1.19}, "homo_lumo_gap_eV": {"r²SCAN+rVV10": 3.02, "HSE06-D3(BJ)": 4.43}}, "the bound molecule": {"bonded_neighbours_Å": {"H95": "O94 0.96", "H101": "O100 0.98", "Co102": "C115 1.71, C113 1.72, C103 2.05, C106 2.07, C107 2.09, C105 2.09, C104 2.10", "O116": "C115 1.16"}, "bader_charges_e": {"H95": 0.64, "H101": 0.6, "Co102": 0.65, "O116": -1.21, "sum over the atoms from the gas": 0.07}, "gap_eV": {"r²SCAN+rVV10": 3.05, "HSE06-D3(BJ)": 4.42}, "dipole_e_Å": -0.45}}, "vibrations": {"method": "r²SCAN+rVV10, harmonic, with imaginary wavenumbers written as negative", "moving_atoms": "C7H6CoO2", "zero_point_energy_less_the_reactants_eV": 0.04, "wavenumbers_per_cm": [3643, 3249, 3237, 3235, 3225, 3219, 2074, 2004, 1466, 1428, 1379, 1365, 1280, 1133, 1083, 1070, 1031, 1008, 951, 942, 904, 884, 856, 853, 847, 841, 650, 618, 609, 603, 578, 545, 492, 433, 408, 379, 366, 354, 141, 125, 106, 87, 84, 60, 51, 47, 31, 24]}, "positions_Å": "O94 7.35 5.61 15.57; H95 6.49 5.96 15.30; O100 -0.45 5.18 15.80; H101 0.48 4.94 15.95; Co102 2.83 4.22 16.38; C103 3.16 2.47 15.36; C104 3.79 2.37 16.65; C105 2.78 2.53 17.62; C106 1.52 2.71 16.94; C107 1.75 2.64 15.54; H108 3.67 2.40 14.41; H109 4.84 2.24 16.82; H110 2.93 2.56 18.69; H111 0.57 2.86 17.42; H112 1.00 2.72 14.77; C113 2.35 5.51 17.41; O114 2.06 6.38 18.10; C115 3.82 5.23 15.42; O116 4.53 5.90 14.81"}, "reactions": [{"sort": "exchange of its C₅H₅ with the face's O–H", "equation": "O–H* + CoCp(CO)₂ → O–Co(CO)₂* + CpH", "reacting_bonds": {"where_the_path's_search_began": "at an OH bonded to one Si, with the proton of a neighbour, an OH bonded to one Si", "bonds_to_form": ["H101–C103", "Co102–O96"], "bonds_to_break": ["O100–H101"], "pairs_that_the_search_drew_together": ["H97–O100"], "bonds_free_to_break_or_stay": ["Co102–C103", "Co102–C104", "Co102–C105", "Co102–C106", "Co102–C107", "O96–H97"]}, "outcome": "Two saddles were found on the path.", "doubts": ["Some of these results are doubtful; see the notes after them."], "values": [{"quantity": "barrier, from the bound molecule to the highest saddle", "eV": {"HSE06-D3(BJ)": 1.99, "optB88-vdW": 1.92, "rev-vdW-DF2": 1.98, "ωB97M-V": 2.04}}, {"quantity": "energy of the highest saddle, from the reactants apart", "eV": {"HSE06-D3(BJ)": 1.05, "optB88-vdW": 0.8, "rev-vdW-DF2": 1.16, "ωB97M-V": 1.05, "r²SCAN+rVV10 on a finer k-mesh": 1.11}}, {"quantity": "reaction energy with all the products on the surface, from the reactants apart", "eV": {"r²SCAN+rVV10": 0.5, "HSE06-D3(BJ)": 0.26, "optB88-vdW": 0.11, "rev-vdW-DF2": 0.57, "ωB97M-V": 0.18, "r²SCAN+rVV10 on a finer k-mesh": 0.5}, "agreement": "The slab's 5 methods with dispersion agree on the sign, and span 0.46 eV, or 92% of r²SCAN+rVV10's value."}, {"quantity": "reaction energy with the by-product in the gas, from the reactants apart"}, {"quantity": "desorption energy of the by-product, which includes the surface's relaxation afterwards, with no barrier searched for"}], "notes": ["Where two minima follow each other on the path, the saddle between them wasn't located. They can differ in conformation or in bonding."], "states": [{"state": "the path's start", "is": "a minimum", "energy_eV": -0.68, "lengths_Å": {"H101–C103": 2.34, "Co102–O96": 5.0, "O100–H101": 0.97, "H97–O100": 1.92, "Co102–C104": 2.08, "Co102–C105": 2.07, "Co102–C106": 2.09, "Co102–C107": 2.05, "O96–H97": 0.97}, "bonded_neighbours_Å": {"O96": "H97 0.97, Si72 1.63", "H97": "O96 0.97", "O100": "H101 0.97, Si79 1.63", "H101": "O100 0.97", "Co102": "C115 1.72, C113 1.72, C107 2.05, C105 2.07, C104 2.08, C106 2.09, C103 2.10", "C103": "H108 1.08, C104 1.41, C107 1.44, Co102 2.10", "C104": "H109 1.08, C103 1.41, C105 1.44, Co102 2.08", "C105": "H110 1.08, C106 1.41, C104 1.44, Co102 2.07", "C106": "H111 1.08, C105 1.41, C107 1.43, Co102 2.09", "C107": "H112 1.08, C106 1.43, C103 1.44, Co102 2.05"}, "bader_charges_e": {"O96": -1.46, "H97": 0.64, "O100": -1.46, "H101": 0.62, "Co102": 0.69, "C103": -0.14, "C104": -0.14, "C105": -0.11, "C106": -0.08, "C107": -0.12, "sum over the atoms from the gas": 0.03}, "gap_eV": {"r²SCAN+rVV10": 2.96, "HSE06-D3(BJ)": 3.99}, "dipole_e_Å": -0.76}, {"state": "saddle 1", "is": "a saddle", "energy_eV": 0.64, "lengths_Å": {"H101–C103": 1.11, "Co102–O96": 5.19, "O100–H101": 2.03, "H97–O100": 1.31, "Co102–C103": 2.06, "Co102–C104": 2.05, "Co102–C105": 2.11, "Co102–C107": 2.05, "O96–H97": 1.15}, "angles_deg": {"O100–H101–C103": 171, "Co102–C103–H101": 155, "C103–Co102–O96": 131, "C104–Co102–O96": 90, "C105–Co102–O96": 64, "C106–Co102–O96": 84, "C107–Co102–O96": 124, "H97–O96–Co102": 153}, "imaginary_wavenumber_per_cm": 463, "bonded_neighbours_Å": {"O96": "H97 1.15, Si72 1.61", "H97": "O96 1.15", "O100": "Si79 1.58", "H101": "C103 1.11", "Co102": "H108 1.73, C115 1.75, C113 1.75, C104 2.05, C107 2.05, C103 2.06, C106 2.10, C105 2.11", "C103": "H101 1.11, H108 1.24, C107 1.48, C104 1.48, Co102 2.06", "C104": "H109 1.08, C105 1.41, C103 1.48, Co102 2.05", "C105": "H110 1.08, C104 1.41, C106 1.42, Co102 2.11", "C106": "H111 1.08, C107 1.41, C105 1.42, Co102 2.10", "C107": "H112 1.08, C106 1.41, C103 1.48, Co102 2.05"}, "bader_charges_e": {"O96": -1.52, "H97": 0.64, "O100": -1.55, "H101": 0.24, "Co102": 0.73, "C103": -0.11, "C104": -0.1, "C105": -0.04, "C106": -0.04, "C107": -0.1}, "gap_eV": {"r²SCAN+rVV10": 3.16, "HSE06-D3(BJ)": 4.83}, "dipole_e_Å": -0.29, "other_bonds_since_the_reactants": "Co102–H108 formed"}, {"state": "intermediate 1", "is": "a minimum", "energy_eV": 0.09, "lengths_Å": {"H101–C103": 1.08, "Co102–O96": 4.4, "O100–H101": 2.89, "H97–O100": 0.99, "Co102–C103": 2.06, "Co102–C104": 2.06, "Co102–C106": 2.09, "Co102–C107": 2.05, "O96–H97": 1.77}, "other_bonds_since_the_reactants": "Co102–H108 formed, and C103–H108 parted"}, {"state": "intermediate 2", "is": "a minimum", "energy_eV": 0.28, "lengths_Å": {"H101–C103": 1.1, "Co102–O96": 3.5, "O100–H101": 3.81, "H97–O100": 0.97, "Co102–C103": 3.16, "Co102–C104": 3.56, "Co102–C105": 3.11, "Co102–C106": 2.19, "Co102–C107": 2.13, "O96–H97": 1.88}, "other_bonds_since_the_reactants": "O96–H99 and O98–Co102 formed, and O98–H99 parted"}, {"state": "saddle 2", "is": "a saddle", "lengths_Å": {"H101–C103": 1.1, "Co102–O96": 2.19, "O100–H101": 3.62, "H97–O100": 0.96, "Co102–C103": 3.35, "Co102–C104": 3.62, "Co102–C105": 3.09, "Co102–C106": 2.23, "Co102–C107": 2.35, "O96–H97": 2.81}, "angles_deg": {"O100–H101–C103": 108, "Co102–C103–H101": 144, "C103–Co102–O96": 129, "C104–Co102–O96": 115, "C105–Co102–O96": 94, "C106–Co102–O96": 85, "C107–Co102–O96": 113, "H97–O96–Co102": 121}, "imaginary_wavenumber_per_cm": 84, "bonded_neighbours_Å": {"O96": "H99 1.04, Si72 1.62, Co102 2.19", "H97": "O100 0.96", "O100": "H97 0.96, Si79 1.62", "H101": "C103 1.10", "Co102": "C115 1.68, C113 1.72, C106 2.23, C107 2.35, O98 2.09, O96 2.19", "C104": "H109 1.08, C105 1.35, C103 1.49", "C105": "H110 1.08, C104 1.35, C106 1.46", "C106": "H111 1.08, C107 1.38, C105 1.46, Co102 2.23", "C107": "H112 1.08, C106 1.38, C103 1.50, Co102 2.35"}, "bader_charges_e": {"O96": -1.48, "H97": 0.61, "O100": -1.44, "H101": 0.06, "Co102": 0.88, "C103": 0.02, "C104": -0.03, "C105": 0.0, "C106": -0.11, "C107": -0.11}, "gap_eV": {"r²SCAN+rVV10": 1.72, "HSE06-D3(BJ)": 3.39}, "dipole_e_Å": -0.49, "other_bonds_since_the_reactants": "O96–H99 and O98–Co102 formed, and O98–H99 parted"}, {"state": "the path's end", "is": "a minimum", "energy_eV": 0.5, "lengths_Å": {"H101–C103": 1.1, "Co102–O96": 1.97, "O100–H101": 3.69, "H97–O100": 0.96, "Co102–C103": 4.23, "Co102–C104": 4.03, "Co102–C105": 3.45, "Co102–C106": 3.23, "Co102–C107": 3.73, "O96–H97": 3.15}, "bonded_neighbours_Å": {"O96": "H99 0.98, Si72 1.65, Co102 1.97", "H97": "O100 0.96", "O100": "H97 0.96, Si79 1.63", "H101": "C103 1.10", "Co102": "C115 1.70, C113 1.72, O98 1.87, O96 1.97", "C103": "H101 1.10, H108 1.10, C107 1.49, C104 1.50", "C104": "H109 1.08, C105 1.35, C103 1.50", "C105": "H110 1.08, C104 1.35, C106 1.46", "C106": "H111 1.08, C107 1.35, C105 1.46", "C107": "H112 1.08, C106 1.35, C103 1.49"}, "bader_charges_e": {"O96": -1.43, "H97": 0.61, "O100": -1.44, "H101": 0.04, "Co102": 0.89, "C103": 0.01, "C104": -0.06, "C105": -0.03, "C106": -0.05, "C107": -0.04}, "gap_eV": {"r²SCAN+rVV10": 2.39, "HSE06-D3(BJ)": 4.0}, "dipole_e_Å": -0.44, "other_bonds_since_the_reactants": "O96–H99 and O98–Co102 formed, and O98–H99 parted"}, {"state": "the surface after the step", "is": "a minimum", "lengths_Å": {"Co102–O96": 1.95, "H97–O100": 0.96, "O96–H97": 3.96}, "bonded_neighbours_Å": {"O96": "H99 0.98, Si72 1.65, Co102 1.95", "H97": "O100 0.96", "O100": "H97 0.96, Si79 1.63", "Co102": "C115 1.70, C113 1.72, O98 1.88, O96 1.95"}, "bader_charges_e": {"O96": -1.42, "H97": 0.61, "O100": -1.44, "Co102": 0.89}, "gap_eV": {"r²SCAN+rVV10": 2.6, "HSE06-D3(BJ)": 4.46}, "band_edges_from_the_vacuum_eV": {"r²SCAN+rVV10": {"highest_filled": -5.46, "lowest_empty": -2.86}, "HSE06-D3(BJ)": {"highest_filled": -6.61, "lowest_empty": -2.15}}, "dipole_e_Å": -0.37, "other_bonds_since_the_reactants": "O96–H99 and O98–Co102 formed, and O98–H99 parted"}, {"state": "the leaving gas", "is": "a molecule of C₅H₆", "lengths_Å": {"H101–C103": 1.1}, "bonded_neighbours_Å": {"H101": "C103 1.10", "C103": "H101 1.10, H108 1.10, C104 1.50, C107 1.50", "C104": "H109 1.08, C105 1.35, C103 1.50", "C105": "H110 1.08, C104 1.35, C106 1.46", "C106": "H111 1.08, C107 1.35, C105 1.46", "C107": "H112 1.08, C106 1.35, C103 1.50"}, "bader_charges_e": {"H101": 0.03, "C103": 0.02, "C104": -0.05, "C105": -0.04, "C106": -0.04, "C107": -0.05}, "homo_lumo_gap_eV": {"r²SCAN+rVV10": 4.15, "HSE06-D3(BJ)": 5.0}}], "vibrations_at_its_top": {"method": "r²SCAN+rVV10, harmonic, with imaginary wavenumbers written as negative", "moving_atoms": "C7H8CoO5", "zero_point_energy_less_the_reactants_eV": -0.08, "wavenumbers_per_cm": [3847, 3228, 3217, 3203, 3198, 3071, 2977, 2451, 2090, 2030, 1582, 1471, 1404, 1387, 1307, 1271, 1134, 1122, 1101, 1039, 1030, 984, 965, 961, 955, 930, 898, 871, 843, 827, 811, 776, 763, 733, 714, 646, 604, 546, 521, 506, 473, 403, 391, 363, 338, 290, 264, 247, 229, 212, 185, 161, 141, 128, 121, 97, 79, 65, 47, 37, 28, 21, -79]}, "positions_Å": {"the surface after the step": "Si72 8.19 6.54 14.74; Si79 11.27 6.51 14.88; O96 7.89 5.25 15.73; H97 11.73 5.32 16.72; O98 7.53 2.89 16.10; H99 8.43 4.43 15.70; O100 11.47 5.19 15.80; Co102 6.27 4.27 16.20; C113 5.18 5.60 16.22; O114 4.39 6.43 16.22; C115 4.97 3.26 16.62; O116 4.08 2.60 16.92"}, "notes_on_the_results": {"doubts": ["By intermediate 1, Co102–H108 formed, and C103–H108 parted too. The energies include that.", "By intermediate 2, O98–H99 parted too. The energies include that.", "Another proposed path, which might be lower, came to nothing in DFT. A fragment took another site first."]}}, {"sort": "loss of its CO to the gas", "equation": "CoCp(CO)₂ → Co(C₅H₅)(CO)* + CO", "reacting_bonds": {"where_the_path's_search_began": "at an OH bonded to one Si", "bonds_to_form": ["Co102–O98"], "bonds_to_break": ["Co102–C115"]}, "outcome": "One saddle was found on the path.", "values": [{"quantity": "barrier, from the bound molecule to the highest saddle", "eV": {"r²SCAN+rVV10": 2.24, "HSE06-D3(BJ)": 2.04, "optB88-vdW": 2.3, "rev-vdW-DF2": 2.24, "ωB97M-V": 1.93, "r²SCAN+rVV10 on a finer k-mesh": 2.24}, "agreement": "The slab's 5 methods with dispersion span 0.37 eV, or 17% of r²SCAN+rVV10's value."}, {"quantity": "energy of the highest saddle, from the reactants apart", "eV": {"r²SCAN+rVV10": 1.26, "HSE06-D3(BJ)": 1.1, "optB88-vdW": 1.17, "rev-vdW-DF2": 1.41, "ωB97M-V": 0.93, "r²SCAN+rVV10 on a finer k-mesh": 1.26}, "agreement": "The slab's 5 methods with dispersion agree on the sign, and span 0.48 eV, or 38% of r²SCAN+rVV10's value."}, {"quantity": "reaction energy with all the products on the surface, from the reactants apart", "eV": {"r²SCAN+rVV10": 1.17, "HSE06-D3(BJ)": 0.97, "optB88-vdW": 1.01, "rev-vdW-DF2": 1.25, "ωB97M-V": 0.71, "r²SCAN+rVV10 on a finer k-mesh": 1.17}, "agreement": "The slab's 5 methods with dispersion agree on the sign, and span 0.54 eV, or 46% of r²SCAN+rVV10's value."}, {"quantity": "reaction energy with the by-product in the gas, from the reactants apart"}, {"quantity": "desorption energy of the by-product, which includes the surface's relaxation afterwards, with no barrier searched for"}], "states": [{"state": "the saddle", "is": "a saddle", "energy_eV": 1.26, "lengths_Å": {"Co102–O98": 2.07, "Co102–C115": 2.72}, "angles_deg": {"C115–Co102–O98": 80}, "imaginary_wavenumber_per_cm": 50, "bonded_neighbours_Å": {"O98": "H99 1.00, Si74 1.62, Co102 2.07", "Co102": "C113 1.69, C103 2.05, C107 2.11, C104 2.12, C106 2.13, C105 2.14, O98 2.07", "C115": "O116 1.14"}, "bader_charges_e": {"O98": -1.47, "Co102": 0.8, "C115": 1.11}, "moments_muB": {"cell": 0.0}, "gap_eV": {"r²SCAN+rVV10": 1.51, "HSE06-D3(BJ)": 3.18}, "dipole_e_Å": -0.46}, {"state": "the path's end", "is": "a minimum", "energy_eV": 1.17, "lengths_Å": {"Co102–O98": 1.99, "Co102–C115": 4.43}, "bonded_neighbours_Å": {"O98": "H99 1.00, Si74 1.62, Co102 1.99", "Co102": "C113 1.68, C103 2.01, C107 2.03, C105 2.09, C106 2.10, C104 2.11, O98 1.99", "C115": "O116 1.13"}, "bader_charges_e": {"O98": -1.47, "Co102": 0.72, "C115": 1.21}, "gap_eV": {"r²SCAN+rVV10": 1.77, "HSE06-D3(BJ)": 3.22}, "dipole_e_Å": -0.56}, {"state": "the surface after the step", "is": "a minimum", "lengths_Å": {"Co102–O98": 1.99}, "bonded_neighbours_Å": {"O98": "H99 1.00, Si74 1.62, Co102 1.99", "Co102": "C113 1.68, C103 2.01, C107 2.03, C105 2.09, C106 2.11, C104 2.11, O98 1.99"}, "bader_charges_e": {"O98": -1.47, "Co102": 0.72}, "gap_eV": {"r²SCAN+rVV10": 1.77, "HSE06-D3(BJ)": 3.21}, "band_edges_from_the_vacuum_eV": {"r²SCAN+rVV10": {"highest_filled": -4.21, "lowest_empty": -2.44}, "HSE06-D3(BJ)": {"highest_filled": -5.05, "lowest_empty": -1.84}}, "dipole_e_Å": -0.54}]}], "rates": {"about": "Rates are by transition-state theory, from each named method's energies on r²SCAN+rVV10's structures, with a value for each temperature. The spread is the range of the methods' logarithms. rev-vdW-DF2 and optB88-vdW are close kin, so their agreement shows little. Gases are ideal, with their translation, rigid rotation, symmetry number and spin. Calculated vibrations are r²SCAN+rVV10's harmonic ones, of the whole molecule and of the surface's light atoms that it engages. A small imaginary one counts as real, and any under 50 cm⁻¹ is raised to that. Estimated vibrations come from a rule of ours, which turns a gas's rigid motions into soft vibrations and is fitted to calculated ones, so their prefactors are only typical ones. On 919 calculated states, most of them outside that fit, it misses the free energy's thermal part by 12% on average (about 13-fold in a rate at 280 °C), and by far more with bulky ligands, so it's shifted to match a like calculated state where there is one. Every site is taken to cover 0.2 nm², to match the calculated one, to ignore its neighbours and to trap each molecule that strikes it while it's empty. Desorption follows from that by detailed balance. “At once” marks a constant over kT/h, about 10¹³ s⁻¹, where this theory fails and no spread is given. A reaction's rate is how fast an unreacted site is converted for good, if that were its only reaction. A product can fall back until its by-product leaves, or until a further step uses it up, which is assumed to take a second. Only the time that a site spends unreacted is counted, so a rate can exceed that step's. The rate includes the wait for a molecule, so it can't exceed the collisions, and methods that all reach that limit may still differ on the barrier. Tunnelling, other conformers and a weakly bound molecule's free gliding are left out, so the spread isn't the whole error. These are single steps on an ideal face, and not rates of growth.", "celsius": [150, 250, 350, 450], "gas_pressure_Pa": 10, "log10_collisions_with_a_site_per_second": [4.3, 4.2, 4.2, 4.2], "the_whole_molecule": {"vibrations": "calculated", "entropy_of_adsorption_J_per_mol_K_at_250_C_and_1_bar": -181, "desorption": {"log10_prefactor_per_second_at_250_C": 17.5, "arrhenius_activation_energy_eV_at_250_C": {"r²SCAN+rVV10": 0.86, "rev-vdW-DF2": 0.7, "optB88-vdW": 1.01, "HSE06-D3(BJ)": 0.82, "ωB97M-V": 0.87}, "log10_rate_constant_per_second": {"r²SCAN+rVV10": [7.2, 9.2, 10.5, 11.4], "rev-vdW-DF2": [9.1, 10.7, 11.8, 12.5], "optB88-vdW": [5.5, 7.8, 9.3, 10.4], "HSE06-D3(BJ)": [7.6, 9.5, 10.8, 11.7], "ωB97M-V": [7.0, 9.1, 10.4, 11.3], "spread": [3.6, 2.9, 2.5, 2.1]}}, "log10_share_of_sites_taken_if_it_did_not_react": {"r²SCAN+rVV10": [-2.9, -4.9, -6.3, -7.3], "rev-vdW-DF2": [-4.8, -6.5, -7.6, -8.4], "optB88-vdW": [-1.2, -3.6, -5.1, -6.3], "HSE06-D3(BJ)": [-3.4, -5.3, -6.6, -7.5], "ωB97M-V": [-2.8, -4.8, -6.2, -7.2], "spread": [3.6, 2.9, 2.5, 2.1]}}, "reactions": [{"equation": "O–H* + CoCp(CO)₂ → O–Co(CO)₂* + CpH", "vibrations": "calculated", "over_its_transition_state_from_the_bound_molecule": {"log10_prefactor_per_second_at_250_C": 13.1, "arrhenius_activation_energy_eV_at_250_C": {"r²SCAN+rVV10": 2.0, "rev-vdW-DF2": 1.89, "optB88-vdW": 1.83, "HSE06-D3(BJ)": 1.9, "ωB97M-V": 1.95}, "log10_rate_constant_per_second": {"rev-vdW-DF2": [-5.1, -2.2, 0.0], "optB88-vdW": [-8.6, -4.5, -1.7, 0.4], "HSE06-D3(BJ)": [-9.5, -5.2, -2.2, -0.1], "ωB97M-V": [-10.1, -5.7, -2.7, -0.5]}}, "log10_reverse_rate_constant_per_second": {"rev-vdW-DF2": [5.7, 7.0, 7.8, 8.4], "optB88-vdW": [4.5, 5.9, 6.9, 7.6], "HSE06-D3(BJ)": [3.3, 5.0, 6.1, 7.0], "ωB97M-V": [2.4, 4.2, 5.5, 6.4]}, "desorption_of_its_by_product": {"log10_prefactor_per_second_at_250_C": 16.1, "arrhenius_activation_energy_eV_at_250_C": {"r²SCAN+rVV10": 0.48, "rev-vdW-DF2": 0.38, "optB88-vdW": 0.61, "HSE06-D3(BJ)": 0.55, "ωB97M-V": 0.57}, "log10_rate_constant_per_second": {"rev-vdW-DF2": [11.6, 12.5, 13.0, "at once"], "optB88-vdW": [8.9, 10.3, 11.2, 11.9], "HSE06-D3(BJ)": [9.6, 10.9, 11.7], "ωB97M-V": [10.7, 11.6]}}, "log10_chance_that_a_colliding_molecule_reacts_before_it_leaves": {"rev-vdW-DF2": [-18.4, -15.8, -13.9, -12.6], "optB88-vdW": [-14.1, -11.0, -10.1], "HSE06-D3(BJ)": [-17.1, -14.7, -13.1, -11.8], "ωB97M-V": [-17.2, -14.7, -13.1, -11.8]}, "log10_rate_per_site_per_second_if_it_were_the_only_reaction": {"rev-vdW-DF2": [-14.2, -9.7, -8.4], "optB88-vdW": [-9.9, -6.8, -5.9], "HSE06-D3(BJ)": [-12.9, -10.5, -8.9, -7.7], "ωB97M-V": [-12.9, -10.5, -8.9, -7.7]}}, {"equation": "CoCp(CO)₂ → Co(C₅H₅)(CO)* + CO", "vibrations": "calculated and estimated", "over_its_transition_state_from_the_bound_molecule": {"log10_prefactor_per_second_at_250_C": 13.4, "log10_rate_constant_per_second": {"r²SCAN+rVV10": [-12.6, -7.6, -4.3, -1.8], "rev-vdW-DF2": [-12.5, -7.6, -4.2, -1.8], "optB88-vdW": [-13.3, -8.2, -4.7, -2.2], "HSE06-D3(BJ)": [-10.2, -5.7, -2.7, -0.4], "ωB97M-V": [-8.8, -4.6, -1.7, 0.4], "spread": [4.5, 3.6, 3.0, 2.6]}}, "log10_rate_per_site_per_second_if_it_were_the_only_reaction": {"r²SCAN+rVV10": [-15.5, -12.6, -10.6, -9.1], "rev-vdW-DF2": [-17.3, -14.0, -11.8, -10.1], "optB88-vdW": [-14.5, -11.7, -9.9, -8.5], "HSE06-D3(BJ)": [-11.0, -9.3, -8.0], "ωB97M-V": [-11.6, -7.9, -6.8]}}]}, "run_times": ["placing of the adsorbate's starts, by geometry alone: 4 s on 4 vCPUs (AMD EPYC).", "relaxations with a learned potential, and not DFT, 2 runs (116 atoms): 3 to 56 s each on one shared H100.", "anneals by molecular dynamics, and relaxations with a learned potential, and not DFT, 4 runs (105 to 116 atoms): 19 to 79 s each on one shared H100.", "search for poses with the learned potential PET-MAD-S 1.6.0 and D3 (116 atoms): 1,792 s on 16 vCPUs (AMD EPYC).", "r²SCAN+rVV10 relaxation in our DFT code, with the learned potential PET-MAD choosing the steps, 18 runs (101 to 116 atoms): 36 to 168 s each on 16 vCPUs (AMD EPYC, Intel Xeon).", "r²SCAN+rVV10 single point in our DFT code, with a search for lower electronic states, 29 runs (101 to 116 atoms): 43 to 569 s each on 16 vCPUs (AMD EPYC, Intel Xeon).", "r²SCAN+rVV10 relaxation of a molecule in our DFT code, with the learned potential PET-MAD choosing the steps, 4 runs (2 to 15 atoms): 15 to 67 s each on 8 vCPUs (AMD EPYC).", "r²SCAN+rVV10 single point of a molecule in our DFT code, with a search for lower electronic states, 8 runs (2 to 15 atoms): 24 to 55 s each on 8 vCPUs (AMD EPYC, Intel Xeon).", "search for the step's paths with the learned potential PET-MAD and D3(BJ), 2 runs (116 atoms): 2,907 to 3,075 s each on 32 vCPUs (AMD EPYC).", "first guesses at the step's saddles with the learned potential PET-MAD and D3(BJ), 2 runs (116 atoms): 306 to 361 s each on 16 vCPUs (Intel Xeon).", "searches for saddles and their ends with a learned potential, and not DFT, 6 runs (116 atoms): 31 to 418 s each on one shared H100.", "turning groups about their bonds, with no energies, 2 runs: 4 s each on 4 vCPUs (Intel Xeon).", "checks of the proposed structures with the learned potential PET-MAD and D3(BJ), 2 runs (116 atoms): 234 to 292 s each on 8 vCPUs (AMD EPYC, Intel Xeon).", "r²SCAN+rVV10 search for saddles and their ends in our DFT code, with the learned potential PET-MAD choosing the steps, 4 runs (116 atoms): 1,103 to 15,793 s each on 32 vCPUs (AMD EPYC, Intel Xeon).", "rev-vdW-DF2 single point of a molecule in our DFT code, with a search for lower electronic states, 4 runs (2 to 15 atoms): 20 to 26 s each on 8 vCPUs (AMD EPYC).", "optB88-vdW single point of a molecule in our DFT code, with a search for lower electronic states, 4 runs (2 to 15 atoms): 21 to 30 s each on 8 vCPUs (AMD EPYC).", "HSE06-D3(BJ) single point of a molecule in our DFT code, with a search for lower electronic states (15 atoms): 11 s on one H100.", "ωB97M-V single point of a molecule in our DFT code, with a search for lower electronic states (15 atoms): 23 s on one H100.", "HSE06-D3(BJ) single point of a molecule in our DFT code, with a search for lower electronic states, 3 runs (2 to 11 atoms): 22 to 33 s each on 8 vCPUs (AMD EPYC).", "ωB97M-V single point of a molecule in our DFT code, with a search for lower electronic states, 3 runs (2 to 11 atoms): 82 to 513 s each on 8 vCPUs (AMD EPYC, Intel Xeon).", "rev-vdW-DF2 single point in our DFT code, with a search for lower electronic states, 4 runs (101 to 116 atoms): 30 to 70 s each on 16 vCPUs (AMD EPYC, Intel Xeon).", "optB88-vdW single point in our DFT code, with a search for lower electronic states, 4 runs (101 to 116 atoms): 28 to 130 s each on 16 vCPUs (AMD EPYC, Intel Xeon).", "HSE06-D3(BJ) single point in our DFT code, with a search for lower electronic states (101 atoms): 16 s on one H200.", "ωB97M-V single point in our DFT code, with a search for lower electronic states (101 atoms): 32 s on one H200.", "rev-vdW-DF2 single points on 4 structures in our DFT code, with a search for lower electronic states (116 atoms): 321 s on 16 vCPUs (AMD EPYC).", "optB88-vdW single points on 4 structures in our DFT code, with a search for lower electronic states (116 atoms): 271 s on 16 vCPUs (AMD EPYC).", "HSE06-D3(BJ) single points on 4 structures in our DFT code, with a search for lower electronic states (116 atoms): 3,254 s on 16 vCPUs (AMD EPYC).", "a run of our DFT code that needed more memory (114 atoms): 3,258 s on 16 vCPUs (AMD EPYC).", "ωB97M-V single points on 4 structures in our DFT code, with a search for lower electronic states (116 atoms): 16,494 s on 32 vCPUs (Intel Xeon).", "r²SCAN+rVV10 single points on 4 structures in our DFT code, with a search for lower electronic states (116 atoms): 1,061 s on 16 vCPUs (AMD EPYC).", "rev-vdW-DF2 single points on 5 structures in our DFT code, with a search for lower electronic states (116 atoms): 713 s on 16 vCPUs (Intel Xeon).", "optB88-vdW single points on 5 structures in our DFT code, with a search for lower electronic states (116 atoms): 1,145 s on 16 vCPUs (Intel Xeon).", "HSE06-D3(BJ) single points on 5 structures in our DFT code, with a search for lower electronic states (116 atoms): 132 s on one H100.", "ωB97M-V single points on 5 structures in our DFT code, with a search for lower electronic states (116 atoms): 314 s on one H100.", "r²SCAN+rVV10 single points on 5 structures in our DFT code, with a search for lower electronic states (116 atoms): 1,520 s on 16 vCPUs (AMD EPYC).", "search for the lowest product with the learned potential PET-MAD and D3(BJ) (116 atoms): 453 s on 16 vCPUs (AMD EPYC).", "r²SCAN+rVV10 search near a path's top in our DFT code, with the learned potential PET-MAD choosing the steps (116 atoms): 683 s on 16 vCPUs (AMD EPYC).", "HSE06-D3(BJ) single point in our DFT code, with a search for lower electronic states, 3 runs (105 to 116 atoms): 438 to 557 s each on 16 vCPUs (AMD EPYC, Intel Xeon).", "ωB97M-V single point in our DFT code, with a search for lower electronic states, 3 runs (105 to 116 atoms): 801 to 2,805 s each on 16 vCPUs (AMD EPYC, Intel Xeon).", "r²SCAN+rVV10 force constants by finite differences in our DFT code, 16 runs (101 to 116 atoms): 54 to 2,578 s each on 16 vCPUs (AMD EPYC, Intel Xeon).", "r²SCAN+rVV10 force constants by finite differences in our DFT code, 2 runs (11 to 15 atoms): 280 to 485 s each on 8 vCPUs (AMD EPYC)."]}